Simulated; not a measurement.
{"formula": "CoNiAs2", "space_group": "P-3m1", "property": "magnetic moments under pressure", "method": {"name": "r²SCAN, from cells of slightly less and more volume with the shape and atoms relaxed, at 0 K", "program": "dft", "known_error": "In our tests of r²SCAN on three strongly magnetic metals, the net moment's fall with pressure was within 12% of the measured one in two of them, but three times too small in YFe₂, and in 29 crystals whose d ln m/d ln V was 1 or more, another meta-GGA found no magnetic order in half, and typically differed by a factor of two in the rest."}, "notes": ["The remaining notes are on the crystal's structure and ground state.", "r²SCAN puts the magnetic metals Cr, Fe and Co too low in energy beside many of their compounds, so one that has been made can seem unstable, most of all where that element is among its competing phases."], "caution": "The crystal's structure or ground state is in some doubt; see the notes after the results.", "structure": {"cell": {"a": 3.571, "c": 4.99}, "sites": [["Co", "1a", 0, 0, 0], ["Ni", "1b", 0, 0, 0.5], ["As", "2d", "1/3", "2/3", 0.2415]], "relaxed_in": "r²SCAN", "starting_structure": "a calculated one from the Materials Project"}, "values": {"log_moment_slope_with_log_volume": 15.7, "hydrostatic_bulk_modulus_GPa": 151}, "ground_state": {"method": "r²SCAN", "program": "dft", "energy_above_hull_meV_per_atom": 43, "magnetic_order": "antiferromagnetic", "kind_of_order_is_decided_in_this_method": false}, "notes_on_the_results": {"notes": ["With 2% less and more volume (steps of 0.02 in ln V), and the shape and atoms relaxed, in the same magnetic order, the pressure changes by +3.22 and −2.82 GPa, which is a bulk modulus of 151 GPa. Each 1% of volume changes a by 0.33% and c by 0.34%.", "The integral of the spin density's size, which is 0.14 μB per atom, changes by −27.06% when squeezed and by +35.61% when stretched, so d ln m/d ln V is 15.67.", "The remaining notes are on the crystal's structure and ground state.", "The magnetic order is undecided, since the lowest states are too close to rank with confidence. DFT often gives a metal weak moments that the real one lacks, so this one's may not be real."]}, "run_times": {"this_property": ["r²SCAN relaxation in a fixed cell, 9 runs (8 atoms, 768 k-points, spin-polarised): from 13 s (2 steps) to 63 s (3 steps) on 16 vCPUs, summing to 6.5 min."]}}